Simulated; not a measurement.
{"material": "amorphous SiO₂/largely crystalline HfO₂ with an oxide layer of 50% Al and 50% Mg, at 3.6×10¹⁴ cations/cm²", "family": "thinner and thicker dipole layers between amorphous silica and largely crystalline hafnia", "design": {"dopant": "Mg", "codopant": "Al", "share": 50, "cations": 4}, "added_cations_1e14_per_cm2": {"Al": 1.81, "Mg": 1.81}, "method": "Learned potentials made this structure. NEP89 quenched the two films, and PET-MAD relaxed them, and then, with every mass set to 25 u, melted the middle of the stack at 5000 K, held it at 3200 K for 4.5 ps, cooled it to 1400 K in 9 ps and then to 100 K, and relaxed it. r²SCAN at 500 eV (PAW, Γ point, dipole correction) then relaxed it for up to 12 steps, towards 0.12 eV/Å. Atoms tagged 0 stayed where the potentials put them, and those tagged 2 moved as one body. The undoped stacks' and crystalline oxides' values were calculated beforehand in the DFT code, with the same PAW files. A threshold shift is the vacuum step of a blank, which is the same stack with a layer of HfO₂, less this stack's. The blank's layer has as many cations as this one. What HSE06 adds to the blank is taken from a blank with eight. No cell was tested for whether bonds still join the silica to the hafnia.", "check_against_measurements": "At this dose the method failed its check. With La, Al and Y, mean shifts from the blank were 0.165 V off, where predicting no shift gives 0.166, though the three came out in the measured order. From the stack with no layer, which wasn't the check's zero, they were 0.05 V off. The measured values were interpolated or scaled from other doses, and the other elements and quantities are unchecked at this one. Measured with Al alone, in other stacks: +40 mV for each 10¹⁴/cm² (Suarez-Segovia et al., IEEE Electron Device Letters), and +0.12 V for 0.56 nm of its oxide (Zheng et al., IEEE Transactions on Electron Devices, 2022). Measured with Mg alone, in other stacks: −0.2 V (Ritzenthaler et al., ICICDT 2015) and −0.5 V (Sato et al., VLSI Symposium 2008), both at unknown doses.", "limits": "There is no silicon channel, gate metal or fixed charge, and the layer was put at the interface by hand. The potentials have no explicit long-range electrostatics. PET-MAD's energies favour large dipoles more than r²SCAN's do, so it probably exaggerates differences between layers. The slab's free faces can set its gap. The melt's height is fixed by an assumed volume for each oxide, which the added thickness mostly repeats.", "note": "This is one small glass. Its step scatters from glass to glass by 0.6 to 1.2 V, depending on the layer, so only the mean of many is a prediction. A state's shares are as the DFT code divides it among the atoms, and another division would give other shares.", "zero_of_the_shifts": "The blank only adds HfO₂ to HfO₂, which should shift nothing, yet its vacuum step lies 0.21 ± 0.05 V from that of the stack with no layer, for an unknown cause. So the zero of these shifts is unsure by about that much, and those from the blank were mostly more negative than the measured ones. This layer's mean shift is negative from the blank and positive from the stack with no layer, so the calculation doesn't show which way it moves a threshold.", "threshold_shift_of_all_cells_V": {"mean": -0.054, "standard_error": 0.075, "cells": 126, "mean_from_the_stack_with_no_layer": 0.156}, "r2SCAN": {"vacuum_step_hafnia_less_silica_eV": -0.497, "slab_gap_eV": 4.275, "highest_filled_state_shares": {"O": 0.96, "Si": 0.0, "Hf": 0.04, "Mg": 0.0, "Al": 0.0}, "lowest_empty_state_shares": {"O": 0.39, "Si": 0.0, "Hf": 0.61, "Mg": 0.0, "Al": 0.0}, "threshold_shift_V": -1.074, "largest_force_left_eV_per_angstrom": 0.035, "dopants": {"Al": {"effective_coordination_number": 3.93, "oxygen_bond_angstrom": 1.776, "share_of_its_oxygens_on_Si": 0.71, "share_of_its_oxygens_on_Hf": 0.57}, "Mg": {"effective_coordination_number": 4.31, "oxygen_bond_angstrom": 2.088, "share_of_its_oxygens_on_Si": 0.67, "share_of_its_oxygens_on_Hf": 0.44}}, "Si_O_Si_bridges": 41, "oxygens_on_one_Si": 14, "O_O_bonds": 0}, "structure_from_the_learned_potentials": {"cell_angstrom": [10.5, 10.5, 27.0], "elements": "O O O O O Si Si O O O O O O O Si O O Si O O O Si Si Si Si O O Si O O O Si O Si O O O O O O O Si O O O Si O Si O O Si Si O O Si O Si O O Si Si O O O Si O Si O O Si O Si Hf Hf Hf Hf Hf O O O O Hf O O Hf O Hf Hf Hf O O O O Hf O Hf O O O O O O O O O O O O O O O Hf Hf O Hf O Hf O O O Hf O Hf O O O O Hf O Hf O Hf Hf Hf O O O O O O O O O Hf Mg O O O O Al Al O Mg", "tags": "111011110011111000011110100010110000011011011000010000010010110001100001212121212122212122111222111222212211211212212212111122111111212212212211111111111", "positions_angstrom": [[10.429, 7.016, 13.522], [2.7, 9.827, 10.508], [2.036, 4.7, 9.982], [6.349, 4.383, 5.656], [7.038, 9.0, 9.174], [1.57, 6.852, 13.492], [2.659, 5.951, 10.798], [4.222, 5.696, 10.608], [3.03, 7.819, 6.009], [0.044, 4.913, 8.387], [10.44, 0.284, 9.887], [7.472, 2.747, 11.885], [8.218, 10.409, 11.127], [6.594, 5.169, 11.392], [3.336, 0.814, 10.892], [4.617, 9.996, 6.177], [5.6, 1.878, 5.663], [1.66, 4.864, 8.443], [2.139, 3.711, 7.411], [2.28, 7.406, 10.204], [7.851, 7.745, 11.495], [6.104, 3.631, 11.539], [2.457, 8.749, 9.322], [7.954, 4.515, 5.921], [5.662, 6.376, 10.824], [3.749, 8.804, 8.358], [10.024, 2.492, 7.342], [2.183, 3.877, 5.79], [5.749, 2.924, 10.126], [4.959, 3.397, 7.736], [10.44, 10.224, 12.649], [8.97, 3.321, 11.458], [3.728, 3.622, 5.36], [8.817, 10.15, 6.057], [9.662, 0.844, 5.325], [1.021, 2.878, 5.195], [1.15, 9.013, 8.355], [5.043, 3.513, 12.707], [6.241, 6.65, 9.329], [2.187, 6.271, 7.848], [9.307, 4.619, 12.312], [10.185, 3.813, 15.91], [5.723, 0.973, 8.135], [9.491, 8.437, 9.76], [4.661, 0.32, 11.718], [6.803, 7.678, 8.208], [1.872, 5.429, 5.382], [10.202, 9.527, 8.839], [5.679, 7.827, 7.039], [2.219, 1.532, 11.772], [5.149, 3.364, 6.108], [10.038, 2.383, 5.714], [9.385, 9.998, 7.558], [8.171, 4.303, 7.536], [5.798, 0.552, 6.553], [3.629, 1.646, 9.513], [9.48, 3.697, 8.284], [8.848, 3.365, 5.175], [9.912, 2.019, 11.862], [4.233, 8.568, 6.844], [8.075, 8.873, 10.421], [9.073, 3.348, 9.827], [7.244, 10.468, 6.174], [8.555, 5.945, 5.404], [9.135, 7.288, 6.124], [2.108, 5.908, 12.29], [4.999, 2.24, 8.878], [8.223, 7.359, 7.482], [0.26, 7.228, 6.301], [1.817, 6.752, 6.337], [8.934, 8.699, 5.322], [9.809, 0.442, 11.371], [1.039, 1.193, 21.389], [8.785, 0.907, 16.886], [3.634, 2.944, 20.304], [10.363, 8.166, 17.686], [8.882, 6.443, 20.281], [4.514, 4.355, 15.904], [2.517, 4.692, 20.009], [5.357, 7.516, 12.006], [7.762, 4.694, 19.996], [0.144, 9.301, 14.525], [5.004, 2.948, 21.778], [7.446, 9.938, 21.814], [6.298, 1.192, 21.4], [4.3, 1.144, 15.959], [3.634, 6.445, 20.302], [4.576, 2.857, 14.551], [8.88, 9.943, 20.28], [2.191, 2.941, 21.825], [3.92, 2.944, 18.21], [6.511, 2.928, 17.747], [4.315, 9.537, 14.453], [6.299, 4.693, 21.398], [10.249, 2.943, 21.756], [1.043, 4.691, 21.391], [10.466, 3.021, 14.523], [1.68, 0.29, 14.641], [9.382, 2.806, 16.934], [5.044, 1.2, 19.819], [5.044, 8.194, 19.817], [7.448, 6.443, 21.812], [2.189, 6.444, 21.818], [3.569, 7.89, 16.353], [7.763, 8.193, 19.993], [10.291, 1.197, 19.799], [6.493, 8.406, 16.21], [4.163, 9.911, 17.915], [10.292, 8.197, 19.801], [6.136, 1.495, 14.118], [2.034, 8.402, 13.422], [6.3, 8.191, 21.396], [7.923, 6.829, 16.215], [7.447, 2.944, 21.814], [1.043, 8.194, 21.389], [3.92, 6.173, 18.162], [3.632, 9.946, 20.301], [5.003, 9.946, 21.773], [9.342, 0.212, 15.192], [2.188, 9.944, 21.822], [1.214, 1.835, 13.5], [8.905, 6.766, 17.99], [3.038, 9.83, 15.988], [6.837, 0.509, 16.839], [10.25, 6.444, 21.755], [5.003, 6.445, 21.777], [2.724, 2.817, 14.162], [5.049, 7.874, 17.613], [9.186, 5.111, 15.394], [2.395, 5.756, 16.684], [6.362, 6.187, 17.378], [5.332, 4.485, 17.749], [8.88, 2.944, 20.281], [5.186, 1.412, 17.781], [2.516, 1.196, 20.006], [10.291, 4.692, 19.803], [9.426, 8.11, 15.805], [2.518, 8.197, 20.008], [5.042, 4.698, 19.818], [9.248, 9.946, 18.14], [10.247, 9.949, 21.755], [7.762, 1.193, 20.003], [1.037, 4.319, 16.62], [6.07, 10.238, 15.06], [3.815, 9.068, 12.601], [7.652, 6.657, 14.039], [1.273, 6.846, 17.766], [6.887, 9.485, 13.419], [1.132, 9.223, 16.389], [9.175, 5.743, 13.657], [6.904, 7.816, 12.932], [2.065, 6.145, 14.821], [6.555, 0.727, 12.308]]}, "structure_after_r2SCAN": {"cell_angstrom": [10.5, 10.5, 27.0], "elements": "O O O O O Si Si O O O O O O O Si O O Si O O O Si Si Si Si O O Si O O O Si O Si O O O O O O O Si O O O Si O Si O O Si Si O O Si O Si O O Si Si O O O Si O Si O O Si O Si Hf Hf Hf Hf Hf O O O O Hf O O Hf O Hf Hf Hf O O O O Hf O Hf O O O O O O O O O O O O O O O Hf Hf O Hf O Hf O O O Hf O Hf O O O O Hf O Hf O Hf Hf Hf O O O O O O O O O Hf Mg O O O O Al Al O Mg", "tags": "111011110011111000011110100010110000011011011000010000010010110001100001212121212122212122111222111222212211211212212212111122111111212212212211111111111", "positions_angstrom": [[10.522, 6.872, 13.437], [2.706, 9.779, 10.509], [2.055, 4.665, 9.964], [6.349, 4.383, 5.656], [7.033, 8.97, 9.202], [1.658, 6.698, 13.465], [2.729, 5.899, 10.756], [4.277, 5.632, 10.488], [3.03, 7.819, 6.009], [0.044, 4.913, 8.387], [10.452, 0.264, 9.88], [7.512, 2.652, 11.848], [8.264, 10.304, 11.138], [6.631, 5.081, 11.361], [3.361, 0.764, 10.864], [4.617, 9.996, 6.177], [5.6, 1.878, 5.663], [1.66, 4.864, 8.443], [2.139, 3.711, 7.411], [2.322, 7.364, 10.197], [7.901, 7.599, 11.431], [6.15, 3.546, 11.54], [2.454, 8.718, 9.318], [7.954, 4.515, 5.921], [5.716, 6.286, 10.768], [3.749, 8.804, 8.358], [10.024, 2.492, 7.342], [2.183, 3.877, 5.79], [5.751, 2.877, 10.125], [4.959, 3.397, 7.736], [10.527, 10.096, 12.609], [9.016, 3.207, 11.432], [3.728, 3.622, 5.36], [8.817, 10.15, 6.057], [9.662, 0.844, 5.325], [1.021, 2.878, 5.195], [1.15, 9.013, 8.355], [5.118, 3.406, 12.728], [6.298, 6.585, 9.282], [2.187, 6.271, 7.848], [9.392, 4.501, 12.263], [10.277, 3.605, 15.876], [5.723, 0.973, 8.135], [9.515, 8.398, 9.728], [4.693, 0.255, 11.667], [6.803, 7.678, 8.208], [1.872, 5.429, 5.382], [10.202, 9.527, 8.839], [5.679, 7.827, 7.039], [2.238, 1.49, 11.724], [5.149, 3.364, 6.108], [10.038, 2.383, 5.714], [9.385, 9.998, 7.558], [8.171, 4.303, 7.536], [5.798, 0.552, 6.553], [3.625, 1.61, 9.485], [9.48, 3.697, 8.284], [8.848, 3.365, 5.175], [9.934, 1.909, 11.862], [4.233, 8.568, 6.844], [8.106, 8.785, 10.419], [9.102, 3.27, 9.804], [7.244, 10.468, 6.174], [8.555, 5.945, 5.404], [9.135, 7.288, 6.124], [2.259, 5.805, 12.263], [4.99, 2.23, 8.874], [8.223, 7.359, 7.482], [0.26, 7.228, 6.301], [1.817, 6.752, 6.337], [8.934, 8.699, 5.322], [9.849, 0.346, 11.379], [1.239, 0.902, 21.285], [8.91, 0.685, 16.885], [3.834, 2.653, 20.2], [10.535, 7.885, 17.596], [9.082, 6.152, 20.177], [4.526, 4.187, 15.856], [2.717, 4.401, 19.905], [5.418, 7.41, 11.96], [7.962, 4.403, 19.892], [0.234, 9.114, 14.492], [5.204, 2.657, 21.674], [7.646, 9.647, 21.71], [6.498, 0.901, 21.296], [4.412, 0.891, 15.881], [3.834, 6.154, 20.197], [4.665, 2.65, 14.542], [9.08, 9.652, 20.176], [2.391, 2.65, 21.721], [4.087, 2.678, 18.114], [6.63, 2.667, 17.504], [4.467, 9.325, 14.343], [6.499, 4.402, 21.294], [10.449, 2.652, 21.652], [1.243, 4.4, 21.287], [10.538, 2.829, 14.479], [1.788, 0.088, 14.586], [9.481, 2.605, 16.907], [5.244, 0.909, 19.715], [5.244, 7.903, 19.713], [7.648, 6.153, 21.708], [2.389, 6.153, 21.714], [3.718, 7.619, 16.212], [7.963, 7.902, 19.889], [10.491, 0.906, 19.695], [6.603, 8.17, 16.11], [4.3, 9.625, 17.803], [10.492, 7.906, 19.697], [6.239, 1.31, 14.074], [2.143, 8.243, 13.434], [6.5, 7.9, 21.292], [8.057, 6.609, 16.149], [7.647, 2.654, 21.71], [1.243, 7.904, 21.285], [4.073, 5.912, 18.07], [3.832, 9.656, 20.196], [5.203, 9.656, 21.668], [9.464, 0.039, 15.175], [2.388, 9.653, 21.718], [1.287, 1.644, 13.49], [9.074, 6.49, 17.888], [3.164, 9.555, 15.87], [6.979, 0.231, 16.78], [10.45, 6.154, 21.651], [5.203, 6.154, 21.673], [2.825, 2.58, 14.152], [5.173, 7.608, 17.498], [9.304, 4.918, 15.336], [2.549, 5.459, 16.587], [6.506, 5.93, 17.275], [5.476, 4.233, 17.654], [9.08, 2.653, 20.177], [5.322, 1.138, 17.682], [2.716, 0.905, 19.902], [10.491, 4.401, 19.699], [9.542, 7.902, 15.727], [2.718, 7.906, 19.904], [5.242, 4.407, 19.714], [9.407, 9.667, 18.051], [10.447, 9.658, 21.65], [7.962, 0.902, 19.899], [1.154, 4.063, 16.565], [6.209, 10.025, 14.992], [3.877, 8.94, 12.523], [7.749, 6.466, 13.969], [1.462, 6.588, 17.672], [7.027, 9.316, 13.345], [1.268, 8.969, 16.305], [9.286, 5.588, 13.618], [6.984, 7.639, 12.893], [2.077, 5.925, 14.774], [6.602, 0.604, 12.264]]}, "run_times": ["melt and quench of 2 cells with the learned potential PET-MAD, 64 runs (153 atoms): 1,910 to 5,342 s each on 4 vCPUs (AMD EPYC, Intel Xeon).", "r²SCAN relaxation, 128 runs (153 atoms): 105 to 599 s each on 16 vCPUs (AMD EPYC, Intel Xeon).", "HSE06 single point, 3 runs (153 atoms): 315 to 392 s each on 16 vCPUs (AMD EPYC)."]}